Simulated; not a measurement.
{"formula": "BaLaAgTeSe2", "space_group": "Cmcm", "property": "dielectric response", "method": {"name": "r²SCAN perturbation theory for the field, and r²SCAN+rVV10 finite displacements for the vibrations, at 0 K", "program": "dft", "known_error": "In our tests against measurements, in r²SCAN, electronic permittivities over 5, in transition metals' compounds, were typically 16% too high (12 crystals), and static ones under 20 in those compounds were 13% off (10, mostly measured at room temperature)."}, "notes": ["The indices and the reflectance, at normal incidence, hold well below the gap and above the vibrations, and the polarisability is by Clausius and Mossotti's relation. A single permittivity is a mean over directions, and the single index and the reflectance follow from the mean electronic permittivity. The principal indices are listed lowest first, and the birefringence is their spread.", "Tensors have x along a and y in the plane of a and b, and a Born tensor is that of the atom at its site's listed position, with a row for each direction of the field.", "The listed frequencies are harmonic, at Γ and transverse, with each degenerate set given once. Stability away from Γ wasn't calculated.", "The values leave out spin–orbit coupling.", "The remaining notes are on the crystal's structure and ground state.", "r²SCAN+rVV10 puts Cu's and Ag's filled d levels too high, so such a compound's gap is typically 0.6 to 1.1 eV too narrow, and can close.", "With spin–orbit coupling a gap in r²SCAN+rVV10 is usually too narrow, so it needn't be nearer the real one than the gap without."], "structure": {"cell": {"a": 4.412, "b": 14.653, "c": 11.638}, "sites": [["Ag", "4c", 0, 0.4765, 0.25], ["Ba", "4c", 0, 0.7719, 0.25], ["La", "4a", 0, 0, 0], ["Te", "4c", 0, 0.0933, 0.25], ["Se", "8f", 0, 0.3677, 0.0677]], "relaxed_in": "r²SCAN+rVV10", "starting_structure": "a calculated one from the Open Quantum Materials Database"}, "values": {"static_permittivity": 14.8, "electronic_permittivity": 6.49, "ionic_permittivity": 8.27, "refractive_index": 2.55, "principal_refractive_indices": [2.434, 2.581, 2.623], "birefringence": 0.19, "reflectance_below_the_gap": 0.19, "electronic_polarisability_Å3_per_formula_unit": 29.0, "static_permittivity_tensor": [[15.5, 0, 0], [0, 11.4, 0], [0, 0, 17.4]], "electronic_permittivity_tensor": [[6.88, 0, 0], [0, 5.92, 0], [0, 0, 6.66]], "born_charges_e": [{"site": "Ag", "mean": 0.55, "tensor": [[0.55, 0, 0], [0, 0.56, 0], [0, 0, 0.55]]}, {"site": "Ba", "mean": 2.91, "tensor": [[2.89, 0, 0], [0, 3.51, 0], [0, 0, 2.32]]}, {"site": "La", "mean": 3.79, "tensor": [[4.54, 0, 0], [0, 2.33, 0.02], [0, -0.33, 4.51]]}, {"site": "Te", "mean": -2.28, "tensor": [[-1.94, 0, 0], [0, -2.06, 0], [0, 0, -2.82]]}, {"site": "Se", "mean": -2.49, "tensor": [[-3.02, 0, 0], [0, -2.17, 0.35], [0, 0.5, -2.28]]}], "infrared_active_frequencies_cm-1": [24, 58, 66, 73, 81, 87, 97, 112, 120, 128, 132, 135, 135, 158, 161, 169], "permittivity_that_each_adds": [1.12, 0.02, 0.16, 0.17, 0.03, 0.53, 1.02, 0.0, 2.8, 1.74, 0.02, 0.29, 0.02, 0.0, 0.35, 0.01], "other_optical_frequencies_cm-1": [41, 46, 46, 52, 69, 77, 89, 110, 116, 117, 119, 130, 132, 141, 146, 154, 157], "highest_polar_longitudinal_frequency_cm-1": 184}, "ground_state": {"method": "r²SCAN+rVV10", "program": "dft", "energy_above_hull_meV_per_atom": 40, "magnetic_order": "none"}, "notes_on_the_results": {"notes": ["Of the 8.27 that the ions add to the mean permittivity, 2.80 comes from the vibration at 120 cm⁻¹ (kinetic energy 55% Se and 33% La), 1.74 from that at 128 cm⁻¹ (52% La, 29% Se and 12% Te) and 1.12 from that at 24 cm⁻¹ (34% Ba, 30% La, 19% Se and 15% Te). The polar vibrations' mean frequency, weighted by what each adds and taken over inverse squares, is 57 cm⁻¹.", "The lowest optical vibration's kinetic energy is 34% Ba, 30% La, 19% Se and 15% Te, and the highest one's 48% Se and 38% La.", "The structure's symmetry forbids piezoelectricity."]}, "run_times": {"this_property": ["r²SCAN+rVV10 finite-difference Γ-point phonons with their ground state (12 atoms, 48 k-points): 49 s on 16 vCPUs (AMD EPYC).", "r²SCAN DFPT permittivity and Born charges with their ground state (12 atoms, 48 k-points, further k-points of its own for the field's response): 50 s on 16 vCPUs (AMD EPYC).", "Together these used 26 vCPU-minutes."]}}